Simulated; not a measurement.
{"formula": "LaBi2O4I", "space_group": "P4/mmm", "property": "relaxed structure and formation energy", "method": {"name": "r²SCAN", "program": "dft", "known_error": "On oxides and halides in our tests, it missed measured formation enthalpies by 0.07 eV per atom and volumes by 1% on average. Its competing phases and elements may have used one too. Put on one zero, their energies agreed within 0.13 meV per atom in nine of ten, but about one magnetic run in fifty ended in another state."}, "notes": ["A learned potential took the relaxation's first steps, and DFT finished it. No distortion of lower symmetry was looked for, except any that an order of spins or orbitals brings, so the crystal may be unstable against one.", "The values with spin–orbit coupling rest on a further run, with no atom moved. All the others leave it out. In our tests on four compounds of Pb, formation energies lay 0.12 eV per atom below measured enthalpies on average without the coupling, and 0.03 below with it.", "The hull is built from a list of measured and predicted phases of these elements, in the same method. Most of those were relaxed by a learned potential and then loosely by DFT, which in a few left the potential's cell as it was.", "Without spin–orbit coupling, which lowers free atoms of Tl, Pb, Bi and Po, the cohesive energy is too high.", "Our list of phases has no other structure of this formula, so none was compared.", "The gap in r²SCAN is typically 20 to 30% too narrow, by our tests.", "With spin–orbit coupling a gap in r²SCAN is usually too narrow, so it needn't be nearer the real one than the gap without."], "structure": {"cell": {"a": 4.008, "c": 9.791}, "sites": [["La", "1a", 0, 0, 0], ["Bi", "2h", 0.5, 0.5, 0.2607], ["O", "4i", 0, 0.5, 0.1539], ["I", "1b", 0, 0, 0.5]], "relaxed_in": "r²SCAN", "before_relaxation": {"source": "a measured one from the Crystallography Open Database", "space_group": "P4/mmm", "cell": {"a": 4.001, "c": 9.656}, "sites": [["La", "1a", 0, 0, 0], ["Bi", "2h", 0.5, 0.5, 0.2656], ["O", "4i", 0, 0.5, 0.153], ["I", "1b", 0, 0, 0.5]]}}, "values": {"formation_energy_eV_per_atom": -2.052, "energy_above_hull_meV_per_atom": 0, "cohesive_energy_eV_per_atom": 4.69, "band_gap_eV": 1.59, "gap_is_direct": false, "least_direct_gap_eV": 1.99, "density_g_per_cm3": 7.89, "volume_Å3_per_atom": 19.66, "magnetic_order": "none", "formation_energy_with_spin_orbit_eV_per_atom": -1.939, "band_gap_with_spin_orbit_eV": 1.2, "least_direct_gap_with_spin_orbit_eV": 1.37, "dimensions_of_bonding": 3, "is_polar": false, "nearest_neighbours_Å": {"Bi–O": 2.26, "La–O": 2.51, "Bi–I": 3.68}, "neighbours": {"La": "8 O at 2.51 Å [LaO₈ cube]", "Bi": "4 O at 2.26 Å and 4 I at 3.68 Å", "O": "2 Bi at 2.26 Å (125° apart) and 2 La at 2.51 Å", "I": "8 Bi at 3.68 Å"}, "shortest_distances_of_other_pairs_Å": {"La–Bi": 3.81}, "lowest_mixture_of_other_formulas": [{"formula": "La3Bi5O12", "space_group": "I-43m", "share_of_atoms": 0.455, "formation_energy_eV_per_atom": -2.251, "structure_is_by_analogy": true}, {"formula": "Bi4O5I2", "space_group": "P2_1", "share_of_atoms": 0.375, "formation_energy_eV_per_atom": -1.2, "structure_is_from": "the Materials Project"}, {"formula": "LaOI", "space_group": "P4/nmm", "share_of_atoms": 0.171, "formation_energy_eV_per_atom": -3.075, "structure_is_from": "the Materials Project"}], "energy_above_that_mixture_meV_per_atom": -55}, "measured": ["Measured at an unlisted temperature: a = 4.001 Å and c = 9.656 Å (Schmidt et al., Zeitschrift für anorganische und allgemeine Chemie 626, 125, 2000; COD 1526533). The relaxed volume is 1.8% larger. In the measured cell, the relaxed fractional coordinates put every atom within 0.05 Å of its measured place.", "Measured: volume 19.32 Å³/atom (diffraction)."], "notes_on_the_results": {"notes": ["Through its 8 O, La shares edges with 4 La and 8 Bi. Through its 4 O and 4 I, Bi shares faces with 5 Bi, edges with 4 La and 4 Bi, and corners with 8 Bi.", "The formation energy is relative to double hcp La, rhombohedral Bi, O₂ molecules and solid I₂.", "The relaxed crystal is itself among the listed phases, one from the Materials Project, and the Materials Project or the COD lists a sample in its space group.", "No moments survive from a start with parallel spins.", "The band gap is indirect, from X to Γ. The least direct gap lies at Γ."]}, "run_times": {"relaxation_and_ground_state": ["r²SCAN single point, 2 runs (8 atoms): 6 s (36 k-points) and 9 s (64 k-points, spin-polarised) on 4 vCPUs (AMD EPYC).", "r²SCAN relaxation, 2 runs (8 atoms): 11 s (64 k-points, 6 steps) and 17 s (256 k-points, 4 steps) on 4 vCPUs (AMD EPYC).", "r²SCAN single point with band energies, 2 runs (8 atoms, 64 k-points): 7 s (bands at 15 k-points) and 9 s (bands at 55 k-points) on 4 vCPUs (AMD EPYC).", "r²SCAN+SOC single point with band energies (8 atoms, 36 k-points, bands at 12 k-points): 13 s on 4 vCPUs (AMD EPYC).", "r²SCAN+SOC single point with band energies (8 atoms, 36 k-points, with a search for the band edges over many further k-points): 8 s on 16 vCPUs (AMD EPYC).", "Together these used 6.9 vCPU-minutes."]}}